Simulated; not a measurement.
{"material": "amorphous Al₀.₇Mg₀.₃O₁.₃₅ on monolayer WSe₂", "family": "amorphous insulators on monolayer channels", "design": {"channel": "WSe2", "host": "Al", "guest": "Mg", "share": 0.3, "nitrogen": 0}, "what": "one cell of amorphous Al₀.₇Mg₀.₃O₁.₃₅", "formula": "Al38Mg16O73", "method": "Quenched from the melt with the learned potential PET-MAD, which also gave the vibrations, and relaxed with its cell in r²SCAN (our DFT code). The gap with vibrations is from one snapshot, so its difference from the gap at rest is noisy. A gap is at Γ. It passes over one filled level for every 20 anions, and up to as many empty ones that are spread over fewer than ten atoms. Our DFT code is version 0.2.0, and VASP is version 6.6.1, in our patched build r10. PET-MAD gives forces in two ways, as the gradient of its energy and by a quicker direct prediction, which needn't agree with it. This cell was quenched with the gradient, and the glasses in the method's own check against measurements with the direct forces. The optical permittivity is from r²SCAN in VASP.", "check_against_measurements": {"summary": "This method failed its check, against 20 barriers for holes by photoemission on MoS₂ and WS₂ of one or more layers. A change of insulator was 1.31 eV off (root mean square), where 0.5 was allowed and predicting no change gives 1.28. The values were 1.0 eV off, and the worst, one each of TiO₂ and ZnO, 2.5 eV. Three changes of channel on silica were 0.95 eV off, against 0.57. Six conduction edges by internal photoemission were from 0.4 eV too low to 1.4 eV too high. These figures are from before hydrogen was tethered to the anions in the melt. The channel's gap, which the barrier for electrons subtracts, is unchecked, as are the density, the permittivity and the bonds.", "properties": {}}, "caveats": ["By our own rule, a cell is partly crystallised if its cations' strongest Bragg peak is over half a perfect crystal's. Glassy ones have 0.15 to 0.4 of it, and some lie between.", "The hybrid's gaps of these glasses can miss those of real films by about 2 eV either way. Silica's is 9.9 eV against a measured 8.9 (Afanas'ev and Stesmans, 2000)."], "quench_ps": 14.1, "partly_crystallised": false, "density_g_cm3": 2.921, "optical_permittivity_zz": 2.696, "gap_ev": {"r2scan": 4.053, "hse06": 5.109, "dielectric_dependent_pbe0": 7.038, "dielectric_dependent_pbe0_with_vibrations": 6.718}, "cations": {"Al": {"anions_around": 4.342, "median_bond_angstrom": 1.786}, "Mg": {"anions_around": 4.812, "median_bond_angstrom": 2.04}}, "largest_force_left_ev_angstrom": 0.024, "structure_from_learned_potential": {"lattice_angstrom": [[11.386, 0.0, 0.0], [0.0, 11.386, 0.0], [0.0, 0.0, 11.386]], "sites_fractional": [["Al", 0.7308, 0.926, 0.333], ["Mg", 0.3936, 0.2808, 0.6645], ["Al", 0.8446, 0.8936, 0.5451], ["O", 0.4469, 0.0115, 0.395], ["O", 0.7693, 0.5818, 0.3226], ["O", 0.431, 0.5413, 0.8419], ["Al", 0.7877, 0.2082, 0.4876], ["O", 0.2197, 0.8973, 0.6743], ["O", 0.1474, 0.4335, 0.3736], ["O", 0.1199, 0.8257, 0.1741], ["Mg", 0.8833, 0.397, 0.6256], ["Al", 0.7566, 0.9461, 0.8096], ["O", 0.3867, 0.9843, 0.8559], ["O", 0.2316, 0.6325, 0.2198], ["Al", 0.2656, 0.2491, 0.172], ["Al", 0.5652, 0.4731, 0.8008], ["Al", 0.3225, 0.5266, 0.1485], ["O", 0.0245, 0.6442, 0.3465], ["Mg", 0.1392, 0.3147, 0.7702], ["O", 0.7015, 0.6102, 0.0237], ["Mg", 0.584, 0.3828, 0.5328], ["Al", 0.1554, 0.5898, 0.4163], ["O", 0.4976, 0.9992, 0.1009], ["Al", 0.1527, 0.8063, 0.7817], ["O", 0.8916, 0.1965, 0.0806], ["O", 0.5763, 0.4043, 0.9417], ["O", 0.8227, 0.8182, 0.3892], ["O", 0.2805, 0.7216, 0.8275], ["Mg", 0.1103, 0.0074, 0.198], ["O", 0.6551, 0.0571, 0.7401], ["O", 0.177, 0.983, 0.4139], ["Al", 0.3833, 0.6696, 0.4715], ["O", 0.0617, 0.5272, 0.1256], ["Mg", 0.6048, 0.587, 0.3876], ["O", 0.0993, 0.6856, 0.6947], ["Al", 0.0035, 0.5651, 0.7445], ["O", 0.6386, 0.2109, 0.5426], ["O", 0.4893, 0.2329, 0.2592], ["O", 0.114, 0.2886, 0.1716], ["O", 0.6582, 0.5954, 0.7838], ["O", 0.6566, 0.9543, 0.4699], ["Al", 0.6024, 0.2521, 0.9435], ["Al", 0.0218, 0.0367, 0.4509], ["O", 0.9939, 0.8877, 0.5071], ["O", 0.9063, 0.4169, 0.2433], ["Mg", 0.6665, 0.9764, 0.1018], ["Al", 0.5955, 0.5037, 0.0603], ["Al", 0.7839, 0.4181, 0.3398], ["O", 0.3504, 0.2005, 0.0465], ["Al", 0.4937, 0.8775, 0.3277], ["Al", 0.097, 0.4971, 0.9739], ["Mg", 0.4393, 0.3892, 0.3394], ["O", 0.7633, 0.2327, 0.3055], ["O", 0.0992, 0.0852, 0.043], ["Mg", 0.932, 0.1016, 0.679], ["Mg", 0.1541, 0.8448, 0.52], ["O", 0.0785, 0.3439, 0.9464], ["O", 0.6827, 0.4204, 0.1548], ["Al", 0.6835, 0.2143, 0.7093], ["O", 0.2031, 0.4956, 0.7897], ["O", 0.6172, 0.2008, 0.0881], ["Al", 0.6337, 0.288, 0.2295], ["Al", 0.0838, 0.036, 0.8977], ["O", 0.0135, 0.4145, 0.7196], ["O", 0.8553, 0.948, 0.6937], ["O", 0.8555, 0.0651, 0.4765], ["Al", 0.5969, 0.8399, 0.5565], ["Al", 0.8674, 0.1396, 0.2312], ["O", 0.323, 0.3881, 0.2113], ["Al", 0.0578, 0.4153, 0.2433], ["Al", 0.4719, 0.1434, 0.1327], ["O", 0.9561, 0.1159, 0.8553], ["O", 0.756, 0.0119, 0.954], ["O", 0.2215, 0.2776, 0.6196], ["O", 0.7742, 0.7997, 0.8735], ["Mg", 0.5337, 0.0805, 0.518], ["O", 0.3741, 0.6736, 0.6259], ["Mg", 0.222, 0.0871, 0.647], ["O", 0.3288, 0.3027, 0.8315], ["Al", 0.3912, 0.668, 0.9415], ["Al", 0.2451, 0.6089, 0.69], ["O", 0.4578, 0.57, 0.0837], ["Mg", 0.9329, 0.7612, 0.9471], ["Mg", 0.8225, 0.5432, 0.1387], ["O", 0.5146, 0.9009, 0.6676], ["O", 0.5083, 0.7691, 0.4458], ["Al", 0.8319, 0.1458, 0.9429], ["O", 0.5018, 0.1646, 0.8684], ["Al", 0.239, 0.3829, 0.5119], ["Al", 0.3166, 0.4451, 0.8769], ["O", 0.6371, 0.5467, 0.5518], ["Al", 0.3414, 0.1526, 0.8927], ["O", 0.4318, 0.5654, 0.3679], ["Al", 0.0656, 0.6754, 0.1929], ["O", 0.333, 0.7697, 0.0456], ["O", 0.9985, 0.0917, 0.2978], ["O", 0.2387, 0.7194, 0.4373], ["O", 0.0656, 0.1079, 0.5812], ["Al", 0.4981, 0.0376, 0.7581], ["O", 0.2679, 0.1083, 0.2353], ["O", 0.0618, 0.8792, 0.8837], ["Al", 0.7291, 0.6247, 0.6443], ["O", 0.782, 0.0142, 0.2191], ["O", 0.826, 0.2325, 0.6508], ["O", 0.3499, 0.8687, 0.2695], ["O", 0.7286, 0.7745, 0.6011], ["Al", 0.0422, 0.2313, 0.0457], ["O", 0.8703, 0.5739, 0.6629], ["O", 0.1964, 0.1177, 0.8261], ["O", 0.6199, 0.8613, 0.2453], ["Al", 0.8758, 0.6948, 0.3191], ["O", 0.0027, 0.6027, 0.9018], ["O", 0.3976, 0.3606, 0.5033], ["Al", 0.6628, 0.6983, 0.9028], ["O", 0.9104, 0.701, 0.1601], ["Mg", 0.4335, 0.8946, 0.9903], ["O", 0.4153, 0.1131, 0.6462], ["O", 0.2066, 0.5286, 0.5548], ["Al", 0.2674, 0.7796, 0.1801], ["O", 0.7349, 0.2403, 0.8661], ["O", 0.5738, 0.3478, 0.7089], ["Mg", 0.3762, 0.8249, 0.7213], ["Al", 0.3058, 0.0074, 0.3413], ["O", 0.5208, 0.759, 0.9149], ["O", 0.2566, 0.5114, 0.0043], ["O", 0.6194, 0.3995, 0.3599], ["O", 0.8334, 0.3603, 0.4721]]}, "structure_after_r2scan": {"lattice_angstrom": [[11.676, 0.241, -0.09], [0.241, 11.043, 0.111], [-0.09, 0.111, 11.393]], "sites_fractional": [["Al", 0.7241, 0.9222, 0.3371], ["Mg", 0.3912, 0.2828, 0.6673], ["Al", 0.8518, 0.8903, 0.5559], ["O", 0.4242, 0.0065, 0.4092], ["O", 0.7728, 0.5814, 0.3339], ["O", 0.4235, 0.5378, 0.8446], ["Al", 0.7868, 0.2072, 0.4946], ["O", 0.2344, 0.8987, 0.6677], ["O", 0.1529, 0.4249, 0.3635], ["O", 0.1229, 0.8242, 0.1784], ["Mg", 0.8764, 0.4036, 0.6237], ["Al", 0.7484, 0.9483, 0.8105], ["O", 0.3895, 0.9881, 0.8583], ["O", 0.245, 0.6162, 0.2341], ["Al", 0.2594, 0.2417, 0.1685], ["Al", 0.5587, 0.4775, 0.8016], ["Al", 0.3197, 0.5145, 0.1407], ["O", 0.0331, 0.6465, 0.3472], ["Mg", 0.1395, 0.3093, 0.7635], ["O", 0.6894, 0.6179, 0.0308], ["Mg", 0.5825, 0.3921, 0.5337], ["Al", 0.1786, 0.591, 0.3903], ["O", 0.5119, 0.9941, 0.1018], ["Al", 0.168, 0.8109, 0.7758], ["O", 0.8905, 0.1947, 0.0813], ["O", 0.5855, 0.4094, 0.9413], ["O", 0.8224, 0.8201, 0.4058], ["O", 0.2852, 0.7241, 0.833], ["Mg", 0.1049, 0.009, 0.2062], ["O", 0.6544, 0.0565, 0.7371], ["O", 0.1642, 0.9714, 0.4097], ["Al", 0.3918, 0.673, 0.4758], ["O", 0.0585, 0.5448, 0.1252], ["Mg", 0.613, 0.595, 0.3946], ["O", 0.1116, 0.6944, 0.68], ["Al", 0.0222, 0.5631, 0.732], ["O", 0.6401, 0.217, 0.5428], ["O", 0.5061, 0.2116, 0.2779], ["O", 0.1131, 0.2956, 0.1623], ["O", 0.6509, 0.5982, 0.7831], ["O", 0.6335, 0.97, 0.453], ["Al", 0.6019, 0.2511, 0.9421], ["Al", 0.0189, 0.0299, 0.4573], ["O", 0.9966, 0.8787, 0.521], ["O", 0.9069, 0.4217, 0.2386], ["Mg", 0.6752, 0.9506, 0.1012], ["Al", 0.5947, 0.5032, 0.0639], ["Al", 0.7873, 0.4125, 0.3356], ["O", 0.3521, 0.1874, 0.053], ["Al", 0.4957, 0.8829, 0.3349], ["Al", 0.0878, 0.5067, 0.9765], ["Mg", 0.4447, 0.3877, 0.3394], ["O", 0.7667, 0.2321, 0.3065], ["O", 0.099, 0.0856, 0.045], ["Mg", 0.9333, 0.0993, 0.6839], ["Mg", 0.1547, 0.8337, 0.5256], ["O", 0.0645, 0.3536, 0.9417], ["O", 0.6846, 0.424, 0.1641], ["Al", 0.6792, 0.2166, 0.7075], ["O", 0.2014, 0.4966, 0.7727], ["O", 0.6099, 0.213, 0.0915], ["Al", 0.6352, 0.2868, 0.2364], ["Al", 0.0876, 0.0406, 0.8981], ["O", 0.0188, 0.4125, 0.6946], ["O", 0.8674, 0.9329, 0.7155], ["O", 0.851, 0.0556, 0.4966], ["Al", 0.5944, 0.8598, 0.558], ["Al", 0.8619, 0.1338, 0.2292], ["O", 0.3326, 0.3728, 0.2082], ["Al", 0.0543, 0.421, 0.2406], ["Al", 0.4819, 0.1414, 0.1376], ["O", 0.9576, 0.1233, 0.8594], ["O", 0.7611, 0.0081, 0.9562], ["O", 0.2245, 0.2716, 0.6152], ["O", 0.759, 0.7964, 0.8631], ["Mg", 0.5092, 0.1278, 0.4819], ["O", 0.3789, 0.6657, 0.6291], ["Mg", 0.2233, 0.0855, 0.6452], ["O", 0.3239, 0.3013, 0.8326], ["Al", 0.3898, 0.6673, 0.9459], ["Al", 0.2483, 0.6039, 0.6699], ["O", 0.4514, 0.5583, 0.081], ["Mg", 0.9295, 0.7802, 0.8365], ["Mg", 0.81, 0.5615, 0.1486], ["O", 0.5209, 0.8916, 0.6836], ["O", 0.5123, 0.7713, 0.4567], ["Al", 0.8333, 0.1439, 0.9438], ["O", 0.5029, 0.166, 0.8686], ["Al", 0.2393, 0.3713, 0.4987], ["Al", 0.3072, 0.4485, 0.8721], ["O", 0.6605, 0.5448, 0.5568], ["Al", 0.3444, 0.1487, 0.8951], ["O", 0.4466, 0.5611, 0.3848], ["Al", 0.0424, 0.6929, 0.1909], ["O", 0.3298, 0.7658, 0.0531], ["O", 0.9868, 0.0857, 0.3047], ["O", 0.2505, 0.7238, 0.4335], ["O", 0.0631, 0.1046, 0.585], ["Al", 0.4995, 0.0372, 0.7552], ["O", 0.2522, 0.1053, 0.2434], ["O", 0.0688, 0.8859, 0.8638], ["Al", 0.7323, 0.6359, 0.653], ["O", 0.7755, 0.0094, 0.2214], ["O", 0.8204, 0.2348, 0.6567], ["O", 0.3554, 0.8639, 0.2678], ["O", 0.727, 0.7911, 0.6047], ["Al", 0.0352, 0.2359, 0.0423], ["O", 0.8775, 0.5998, 0.677], ["O", 0.1962, 0.1215, 0.8278], ["O", 0.6198, 0.847, 0.2544], ["Al", 0.8785, 0.6918, 0.3381], ["O", 0.0125, 0.6139, 0.8825], ["O", 0.3972, 0.3381, 0.4943], ["Al", 0.6535, 0.7, 0.9026], ["O", 0.8928, 0.7143, 0.1828], ["Mg", 0.4285, 0.895, 0.0007], ["O", 0.4215, 0.1149, 0.6413], ["O", 0.2208, 0.5249, 0.5365], ["Al", 0.2681, 0.7699, 0.1893], ["O", 0.7305, 0.2372, 0.8658], ["O", 0.5651, 0.3522, 0.708], ["Mg", 0.3861, 0.8173, 0.7283], ["Al", 0.293, 0.9943, 0.3453], ["O", 0.5122, 0.7581, 0.9176], ["O", 0.2455, 0.5058, 0.0016], ["O", 0.621, 0.3982, 0.3627], ["O", 0.8418, 0.3545, 0.4691]]}, "run_times": ["r²SCAN and HSE06 on the channel in our DFT code, 2 runs (3 to 12 atoms): 24 to 45 s each on 16 vCPUs (AMD EPYC, Intel Xeon).", "melt and quench of the film with PET-MAD, 16 runs (160 atoms): 1,743 to 3,403 s each on 4 vCPUs (AMD EPYC, Intel Xeon).", "relaxation of the sheet on the film with PET-MAD and D3, 16 runs (196 atoms): 512 to 1,258 s each on 4 vCPUs (AMD EPYC).", "r²SCAN+rVV10 relaxation of the stack in our DFT code, 16 runs (196 atoms): 67 to 188 s each on 16 vCPUs (AMD EPYC, Intel Xeon).", "melt, quench and vibrations of the glass with PET-MAD, on its energy's gradient, 6 runs (127 atoms): 3,859 to 5,765 s each on 4 vCPUs (AMD EPYC).", "r²SCAN relaxation of the glass in our DFT code, 6 runs (127 atoms): 131 to 364 s each on 16 vCPUs (AMD EPYC, Intel Xeon).", "levels of the glass in our DFT code, once with HSE06 and twice with dielectric-dependent PBE0, 6 runs (127 atoms): 166 to 451 s each on 16 vCPUs (AMD EPYC, Intel Xeon)."]}